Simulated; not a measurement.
{"molecule": "Pt(vtms)(CO)2", "what": "The cross section and rate for the ionisation of dicarbonyl(vinyltrimethylsilane)platinum by electrons, with its polarisability, in the gas", "formula": "C7H12O2PtSi", "ligands": {"vtms": "vinyltrimethylsilane", "CO": "carbonyl"}, "about": "Each species is calculated as one molecule in vacuum, in its lowest form found. Molecules are chosen to fill series, and some have never been made.", "series": ["The ions of Pt(CO)2L (L neutral), in the gas"], "method": {"structure": "The lowest form found of the neutral, a singlet, from starts that the learned potential OrbMol-v2 proposed. It was relaxed in ωB97X-D3(BJ), in PySCF.", "cross_section": "The binary-encounter-Bethe (BEB) model of Kim and Rudd (Phys. Rev. A 50, 3954), a formula with no fitted constant, on the binding and kinetic energies of Hartree–Fock orbitals from PySCF 2.15.1. Those are in def2-TZVP. The level with the largest share (94%) of the orbital that ωB97X-D3(BJ)'s ion lacks is moved to ωB97M-V's vertical ionisation energy, as is any that lies above that, and the others keep Hartree–Fock's energies, which are often too deep. The rates depend strongly on those levels, so they're rougher than the peak. It's the total over all the ions that a collision gives, but leaves out excitation followed by autoionisation. Orbitals of like energies are listed together. Atoms beyond Ne have that basis uncontracted, and SBKJC core potentials, after Huo and Kim (Chem. Phys. Lett. 319, 576). Ionisation from those cores is left out.", "on_G₀W₀'s_levels": "The same sum, on ωB97X-D3(BJ)'s orbitals in that basis, with their binding energies from PySCF's G₀W₀ (density-fitted, by analytic continuation), and with no level moved. Each estimates a band of the photoelectron spectrum, without spin–orbit coupling, though beyond about 20 eV a real band often breaks up into satellites. Levels that DFT puts deeper than 40 eV only keep DFT's energies, and are marked so. A level's make-up is Löwdin's, in the free atoms' orbitals.", "dipole_and_polarisability": "ωB97M-V without its VV10 term, in PySCF, with all electrons in x2c-TZVPPall and diffuse functions. The polarisability is the electronic part alone, from the dipole in small static fields."}, "checks_against_measurements": ["On 1 measured peak cross section of a transition metal's compound, BEB on Hartree–Fock's levels is off by 0.30 Å² (2.0%), but that is too few to judge. BEB on G₀W₀'s levels is off by 9.7%.", "The rates, and the cross sections away from the peak, aren't checked.", "On 23 measured first photoelectron bands of transition metals' compounds (mostly closed shells), G₀W₀ is off by a mean of 0.25 eV (2.6%) and at most 0.7 eV, which passes the limit of 5% that was set beforehand. Their deeper levels aren't checked.", "On 16 measured polarisabilities (of hydrides, halides, three metallocenes and OsO4), ωB97M-V is off by a mean of 0.31 Å³ (3.6%), which passes the limit of 6% that was set beforehand, as do its trends. It had no case like this one, so this counts as unchecked."], "vertical_ionisation_energy_eV": {"ωB97M-V": 8.77, "PBE0-D3(BJ)": 8.7, "r²SCAN-D4": 8.63, "B2GP-PLYP-D3(BJ)": 8.98}, "Hartree–Fock_orbitals_[binding_eV,kinetic_eV,electrons]": [[9.4, 45.3, 2, "moved to the ionisation energy"], [10.0, 41.1, 2], [10.9, 55.0, 2], [11.2, 47.8, 2], [11.6, 35.7, 2], [11.7, 41.8, 2], [11.7, 48.2, 2], [12.4, 41.4, 2], [12.7, 42.1, 2], [14.3, 26.7, 2], [14.7, 26.6, 6], [15.2, 24.4, 4], [15.8, 25.2, 2], [16.7, 30.4, 2], [17.6, 42.0, 2], [17.8, 34.1, 2], [17.8, 51.7, 6], [18.5, 52.0, 2], [19.2, 50.4, 2], [21.7, 35.7, 2], [22.4, 65.4, 4], [25.0, 32.9, 4], [26.1, 29.4, 2], [28.1, 36.3, 2], [41.3, 77.8, 4], [71.0, 63.7, 6], [121.0, 49.0, 2], [306.5, 436.0, 14], [562.3, 794.4, 4]], "BEB_cross_section_Å²": {"10 eV": 0.18, "12 eV": 0.926, "15 eV": 3.25, "20 eV": 8.73, "30 eV": 17.5, "50 eV": 25.0, "70 eV": 26.9, "100 eV": 26.5, "200 eV": 21.5, "500 eV": 12.8, "1000 eV": 7.83}, "its_peak": {"eV": 78, "Å²": 27.0}, "BEB_rate_coefficient_for_Maxwellian_electrons_m³_per_s": {"kT = 2 eV": {"value": 5.8e-16, "with_the_methods'_highest_and_lowest_ionisation_energies": [5.5e-16, 6e-16]}, "kT = 3 eV": {"value": 4.7e-15, "with_the_methods'_highest_and_lowest_ionisation_energies": [4.6e-15, 4.8e-15]}, "kT = 5 eV": {"value": 3.2e-14, "with_the_methods'_highest_and_lowest_ionisation_energies": [3.2e-14, 3.2e-14]}, "kT = 10 eV": {"value": 1.7e-13, "with_the_methods'_highest_and_lowest_ionisation_energies": [1.7e-13, 1.8e-13]}}, "on_G₀W₀'s_levels": {"G₀W₀_levels_[binding_eV,kinetic_eV,electrons,make-up]": [[8.8, 45.9, 2, "44% C 2p, 31% Pt 5d"], [9.2, 45.4, 2, "40% Pt 5d, 40% C 2p"], [9.5, 53.7, 2, "67% Pt 5d"], [9.8, 49.2, 2, "49% Pt 5d, 30% C 2p"], [10.1, 53.8, 2, "65% Pt 5d"], [10.7, 36.4, 4, "55% C 2p"], [11.1, 41.3, 2, "40% C 2p, 34% Pt 5d"], [11.5, 40.6, 2, "58% C 2p, 25% Pt 5d"], [13.6, 28.3, 4, "56% C 2p, 37% H 1s"], [13.7, 26.5, 4, "60% C 2p, 36% H 1s"], [14.2, 24.8, 4, "58% C 2p, 34% H 1s"], [14.6, 25.6, 2, "58% C 2p, 25% H 1s"], [15.2, 31.6, 2, "59% C 2p"], [16.1, 30.9, 2, "55% C 2p"], [16.1, 47.7, 4, "52% O 2p, 36% C 2p"], [16.1, 54.1, 6, "53% O 2p, 27% C 2p"], [16.7, 54.9, 2, "39% O 2p, 22% C 2p"], [19.2, 44.0, 2, "33% C 2s"], [19.2, 59.1, 4, "34% O 2p, 28% C 2s"], [21.9, 33.8, 4, "51% C 2s, 37% H 1s"], [22.8, 29.7, 2, "49% C 2s, 32% H 1s"], [23.9, 36.8, 2, "60% C 2s"], [35.0, 78.9, 4, "57% O 2s"], [63.7, 64.4, 6, "99% Pt 5p", "DFT's"], [109.5, 50.2, 2, "96% Pt 5s", "DFT's"], [280.4, 435.5, 14, "99% C 1s", "DFT's"], [525.6, 793.7, 4, "100% O 1s", "DFT's"]], "BEB_cross_section_Å²": {"10 eV": 0.339, "12 eV": 1.9, "15 eV": 5.12, "20 eV": 12.0, "30 eV": 22.0, "50 eV": 29.9, "70 eV": 31.5, "100 eV": 30.7, "200 eV": 24.5, "500 eV": 14.5, "1000 eV": 8.8}, "its_peak": {"eV": 74, "Å²": 31.6}, "BEB_rate_coefficient_for_Maxwellian_electrons_m³_per_s": {"kT = 2 eV": 9.6e-16, "kT = 3 eV": 7.2e-15, "kT = 5 eV": 4.5e-14, "kT = 10 eV": 2.2e-13}, "agreement": "Its first level, at 8.82 eV, is within 1% of ωB97M-V's vertical ionisation energy without its spin–orbit shift. Its peak is 17% above that on Hartree–Fock's levels, and its rate at kT = 3 eV is 52% above theirs."}, "in_ωB97M-V": {"dipole_moment_D": 0.62, "mean_polarisability_Å³": 22.4}, "atoms_in_ωB97X-D3(BJ)_Å": "Pt 0.000 0.000 0.000; C 1.244 -0.619 -1.608; C 1.880 -0.930 -0.363; Si 1.922 -2.661 0.331; C 0.297 -3.526 -0.017; C 2.235 -2.593 2.176; C 3.316 -3.614 -0.487; H 0.771 -1.417 -2.193; H 1.600 0.222 -2.214; H 2.691 -0.262 -0.042; H 0.069 -3.541 -1.095; H -0.538 -3.023 0.495; H 0.333 -4.571 0.330; H 2.385 -3.607 2.580; H 3.142 -2.008 2.401; H 1.395 -2.136 2.721; H 3.375 -4.646 -0.105; H 3.170 -3.663 -1.578; H 4.289 -3.129 -0.301; C -1.562 0.769 -0.847; O -2.469 1.232 -1.355; C -0.192 0.157 1.920; O -0.306 0.260 3.049", "run_times": ["ωB97X-D3(BJ) relaxations of a neutral species, with its vibrations, and its single points in four functionals and with spin–orbit coupling, and its ions at that structure, its Hartree–Fock orbitals and its dipole in small fields, in PySCF (23 atoms): 1,997 s on 16 vCPUs (AMD EPYC).", "ωB97X-D3(BJ) single points of a neutral and its cation, with the neutral's Hartree–Fock orbitals and G0W0 levels, in PySCF (23 atoms): 347 s on 16 vCPUs (AMD EPYC)."]}